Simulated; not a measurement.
{"formula": "RbIO4", "space_group": "I4_1/a", "property": "point defect", "of": {"defect": "Cl on O's site"}, "method": {"name": "DD-RSH-CAM supercell at one k-point, with the atoms held where r²SCAN left them after a search in PBEsol, and corrected for its size", "program": "VASP 6.6.1, with our DFT code for the band gap and the permittivities, and pydefect 0.10.1 for the correction", "known_error": "Seventeen donors' levels were 0.19 eV from measured ones on average, but the six deeper than 0.1 eV were 0.4 off and the worst 1.7."}, "notes": ["Charges from +1 to −1 were calculated, in a supercell of 60 atoms whose images lie 11.4 Å apart. There, at one mean-value k-point, away from Γ, VASP relaxed ten defect structures with PBEsol, and then, with r²SCAN, the best at each charge that the defect held. A relaxation stops, often at its first step in the second functional, once it is predicted to gain under 4 meV more in the first or 8 meV in the second, and that gain is counted. One that runs out of steps may have up to 50 meV left. The size correction (after Kumagai and Oba) uses a static permittivity of 4.9 to 5.6 by axis.", "VASP then ran DD-RSH-CAM on three of the defect's structures and on the perfect cell, with the atoms held. Those are the states that were stable in r²SCAN or might become so, and the hybrid hasn't tested any other charge. The valence-band top is the perfect cell's highest level, moved by r²SCAN's step from its k-point to the true top, and the gap of 7.8 eV is DD-RSH-CAM's by our DFT code. These values leave out spin–orbit coupling, which hardly changes the ground state's gap. DD-RSH-CAM's share of exact exchange falls from 100% at short range to 39% at long range, which is the inverse of the crystal's electronic permittivity, and is half way between at 0.4 Å.", "Only the nearest neighbours are listed, so longer bonds may be left out.", "In our tests on nine oxides of Zn, Cd or main-group metals, DD-RSH-CAM's gap was always wider than the measured one, by 0.7 eV on average. So this gap may be too wide, and levels may lie nearer one edge or both than is given.", "The remaining notes are on the crystal's structure and ground state.", "The gap in r²SCAN is typically 20 to 30% too narrow, by our tests."], "caution": "Some of these results are doubtful; see the notes after them.", "structure": {"origin_choice": 2, "cell": {"a": 5.954, "c": 12.894}, "sites": [["Rb", "4a", 0, 0.25, 0.125], ["I", "4b", 0, 0.25, 0.625], ["O", "16f", 0.1263, 0.0386, 0.7027]], "relaxed_in": "r²SCAN", "starting_structure": "a measured one from the Crystallography Open Database"}, "values": {"host_band_gap_eV": 7.77, "stable_charges": [1, -1], "transition_levels": [{"charges": "+1/-1", "above_valence_band_eV": 4.62, "below_conduction_band_eV": 3.15}]}, "ground_state": {"method": "r²SCAN", "program": "our DFT code", "energy_above_hull_meV_per_atom": 93, "magnetic_order": "none"}, "notes_on_the_results": {"notes": ["As the Fermi level rises through the gap, the defect's charge goes from +1 to −1. (+1/−1) lies 4.62 eV above the valence-band top and 3.15 eV below the conduction-band bottom. It takes more than one electron at once (negative U), and there the charge 0 lies 0.30 eV higher.", "Counting from the valence-band top, the study from r²SCAN's energies, in HSE06's gap of 4.6 eV, has (+1/0) at 2.55 eV; (0/−1) at 2.58 eV. That puts (+1/0) 2.02 eV and (0/−1) 1.98 eV below HSE06's conduction-band bottom.", "At a charge of +1, it has 1 I at 2.33 Å and 2 Rb at 3.27 Å, where O had 1 I at 1.78 Å and 2 Rb at 2.91 to 2.98 Å, and one I atom has moved 0.8 Å away from the defect's site. At a charge of −1, it has 1 I at 2.58 Å, 4 O at 2.94 to 3.14 Å and 2 Rb at 3.18 to 3.21 Å, where O had 1 I at 1.78 Å, 4 O at 2.88 to 3.22 Å and 2 Rb at 2.91 to 2.98 Å, and lies 0.3 Å off the site, and one I atom has moved 1.0 Å away from the defect's site.", "At a charge of −1, DD-RSH-CAM leaves a force of 2.8 eV/Å, net of any in the perfect cell, on an atom, so that state might gain up to some tenths of an eV by relaxing."]}, "run_times": {"this_property": ["Our DFT code, r²SCAN DFPT permittivity and Born charges with their ground state (12 atoms, 36 k-points, further k-points of its own for the field's response): 13 s on 16 vCPUs (AMD EPYC).", "Our DFT code, RPA@r²SCAN dielectric matrix at one q-point with its ground state (12 atoms, 4 k-points, 954 empty bands, 150 eV screening cutoff): 48 s on 16 vCPUs (Intel Xeon).", "Our DFT code, DD-RSH-CAM single point (12 atoms, 32 k-points): 21 s on 16 vCPUs (AMD EPYC).", "Our DFT code, DD-RSH-CAM's screened stand-in single point with band energies (12 atoms, 32 k-points, bands at 1 k-point): 43 s on 16 vCPUs (Intel Xeon).", "Our DFT code, r²SCAN single point (12 atoms, 36 k-points): 10 s on 4 vCPUs (Intel Xeon).", "Our DFT code, HSE06 single point with band energies (12 atoms, 32 k-points, bands at 1 k-point): 41 s on 16 vCPUs (Intel Xeon).", "Our DFT code, r²SCAN single point with band energies (12 atoms, 75 k-points, bands at 4 k-points): 18 s on 4 vCPUs (Intel Xeon).", "Our DFT code, r²SCAN DFPT Γ-point phonons, permittivity and Born charges with their ground state (12 atoms, 36 k-points, further k-points of its own for the field's response): 31 s on 16 vCPUs (Intel Xeon).", "pydefect, finite-size charge corrections, 11 runs: 2 to 3 s each on 4 vCPUs, summing to 24 s.", "Its runs, timed or not, include those on the perfect crystal, and the semilocal search for the defect's structures."]}}